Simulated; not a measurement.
{"material": "amorphous Ti₃₇Hf₃₂Al₃₁ oxide", "family": "amorphous high-κ oxides", "design": {"base": "Hf", "second": "Ti", "second_percent": 37, "third": "Al", "third_percent": 31, "fourth": null, "fourth_percent": 0, "nitrogen": 0}, "nominal_atomic_percent": {"Al": 10.9, "Hf": 11.25, "O": 64.85, "Ti": 13.01}, "method": "One cell of this glass, which learned potentials quenched from the melt and DFT then relaxed. One cell's values scatter about the glass's. Springs kept the hot anions from pairing. So fast a quench leaves more disorder than a real glass has, and the composition may really crystallise or unmix. VASP then calculated the cells in r²SCAN+rVV10 at one k-point, without spin. A cell counts as relaxed if no force is over 0.15 eV/Å. A learned potential proposes how the ions follow a strain or a field, and directions in which it slides are pinned. That can leave one cell's modulus a fifth too high. The moduli are Voigt's averages, an upper bound. Neighbours are counted within 1.32 times the cation's usual distance to its three nearest anions, and their means are over the cations. The mean bond length averages each kind of bond's median. The formation energy is from the elements' crystals and molecules, whose runs had their own cutoff and k-meshes, with no correction. The electrons' responses are plain r²SCAN's. The spectrum is of independent electrons on a finer mesh, with the empty bands raised by HSE06's shift. Tauc's line is fitted where α is 30,000 to 200,000 per cm, and no gap is given where it ends well below the cells' lowest transitions. The index is at 633 nm, from ε∞ in a finite field, with that spectrum's dispersion.", "check_against_measurements": {"summary": "Against measurements on dense films and bulk glasses of oxides and oxynitrides, this method's mean error, and its root-mean-square error in a change, were: density 1% low and 5% (45 cases); Young's modulus 18% low and 21% (29 cases); index 1% high and 3% (34 cases); dielectric constant κ 3% low and 37% (76 cases); Tauc gap 13% low and 23% (31 cases, and 1 with no value). Over amorphous materials of all sorts, they were 1% high and 2% for 50 bond lengths, and 1% high and 13% for 53 coordination numbers. No formation energy or thermal conductivity was compared.", "properties": {"density": {"bar": "met", "least_change_taken_as_resolved": "12%"}, "Young's modulus": {"bar": "missed, with an error in a change of 21% (23% among films), against a bar of 11% and 64% for predicting no change", "least_change_taken_as_resolved": "26%"}, "refractive index": {"bar": "missed, with an error in a change of 4.1% among films, against a bar of 3.5% and 19% for predicting no change", "least_change_taken_as_resolved": "7%"}, "dielectric constant κ": {"bar": "missed, with an error in a change of 37% (45% among films), against a bar of 15% and 90% for predicting no change", "least_change_taken_as_resolved": "57%"}, "Tauc gap": {"bar": "missed, with an error in a change of 23%, against a bar of 9% and 39% for predicting no change", "least_change_taken_as_resolved": "26%"}, "mean bond length": {"bar": "missed, with an error in a change of 2.7% among films, against a bar of 2% and 22% for predicting no change", "least_change_taken_as_resolved": "4%"}, "mean coordination number": {"bar": "missed, with an error in a change of 13% (15% among films), against a bar of 10% and 69% for predicting no change", "least_change_taken_as_resolved": "17%"}}}, "atoms_in_the_cell": {"Al": 10, "Hf": 12, "O": 65, "Ti": 13}, "density_g_per_cm3": 5.721, "youngs_modulus_gpa": 140.025, "mean_coordination": 5.543, "mean_bond_length_angstrom": 1.976, "formation_energy_ev_per_atom": -3.404, "bulk_modulus_gpa": 126.114, "shear_modulus_gpa": 53.244, "failures": [], "structure_from_the_learned_potential": {"cubic_cell_side_angstrom": 10.589, "positions_angstrom": {"Al": [[2.0, 4.761, 8.543], [8.576, 3.878, 2.546], [8.701, 8.441, 1.904], [2.025, 8.45, 5.55], [1.596, 0.482, 6.421], [5.505, 10.52, 9.52], [2.964, 0.469, 1.515], [5.999, 8.291, 1.248], [4.682, 6.466, 5.098], [0.354, 1.968, 9.181]], "Hf": [[8.093, 3.317, 8.134], [8.61, 10.081, 7.975], [8.413, 0.732, 0.303], [6.461, 10.582, 3.02], [3.23, 1.637, 8.748], [3.265, 4.684, 2.563], [9.548, 6.574, 8.11], [4.269, 7.229, 9.701], [8.034, 5.309, 5.43], [6.116, 3.028, 0.357], [9.47, 8.516, 4.834], [9.161, 1.396, 4.881]], "O": [[6.953, 4.676, 7.055], [5.174, 8.817, 2.736], [1.425, 9.265, 6.969], [9.394, 2.326, 2.992], [1.833, 3.156, 9.306], [0.576, 4.477, 4.587], [8.096, 9.15, 3.554], [10.069, 3.006, 8.001], [10.347, 10.387, 4.03], [8.902, 5.041, 9.292], [4.295, 3.249, 7.923], [6.252, 4.417, 9.422], [9.243, 10.168, 6.094], [4.869, 0.403, 7.909], [9.945, 8.571, 8.439], [8.814, 3.283, 5.583], [10.316, 2.272, 0.326], [1.412, 1.126, 2.211], [0.432, 1.764, 5.764], [4.339, 5.078, 6.135], [9.69, 10.118, 1.325], [2.818, 0.582, 10.416], [7.817, 2.465, 9.928], [3.05, 8.42, 8.743], [7.262, 10.391, 9.514], [3.253, 3.536, 4.144], [7.565, 4.533, 1.187], [7.317, 4.527, 3.648], [7.281, 9.553, 1.308], [5.362, 2.354, 5.743], [5.226, 10.24, 4.923], [7.123, 7.134, 2.379], [3.551, 5.428, 9.016], [3.228, 6.831, 0.818], [9.639, 0.642, 9.215], [3.601, 7.86, 5.055], [1.853, 4.168, 6.865], [9.737, 5.23, 6.664], [9.102, 6.487, 4.112], [2.307, 10.094, 4.831], [5.083, 9.048, 10.428], [0.691, 7.482, 5.008], [1.008, 6.394, 8.538], [5.921, 6.668, 0.372], [2.008, 3.63, 1.472], [5.254, 6.879, 7.918], [8.797, 7.226, 0.524], [4.746, 5.924, 3.423], [8.578, 7.407, 6.42], [6.997, 1.566, 1.672], [5.072, 1.58, 10.132], [1.047, 8.309, 0.003], [6.388, 6.754, 5.448], [7.583, 1.43, 7.262], [10.142, 4.645, 2.233], [7.634, 7.176, 8.755], [7.251, 0.965, 4.568], [6.774, 9.396, 7.075], [2.982, 1.611, 6.489], [10.507, 8.112, 2.563], [4.318, 0.571, 2.644], [1.405, 0.865, 8.213], [4.968, 4.21, 1.558], [1.857, 6.213, 2.786], [2.389, 9.348, 2.179]], "Ti": [[3.912, 9.636, 3.912], [0.491, 10.08, 2.483], [0.469, 2.835, 1.832], [6.281, 5.586, 2.395], [3.692, 3.194, 5.88], [1.289, 8.339, 8.747], [5.116, 4.84, 7.932], [7.734, 6.045, 10.373], [1.81, 7.688, 1.491], [6.746, 7.63, 7.122], [0.216, 5.906, 3.646], [5.987, 0.825, 6.35], [0.227, 3.62, 6.238]]}}, "structure_relaxed_by_dft": {"cubic_cell_side_angstrom": 10.574, "positions_angstrom": {"Al": [[1.997, 4.757, 8.53], [8.55, 3.838, 2.531], [8.687, 8.44, 1.899], [2.021, 8.43, 5.544], [1.591, 0.479, 6.413], [5.491, 10.508, 9.501], [2.966, 0.455, 1.512], [5.989, 8.282, 1.242], [4.681, 6.454, 5.087], [0.36, 1.961, 9.175]], "Hf": [[8.087, 3.325, 8.134], [8.595, 10.069, 7.969], [8.4, 0.737, 0.303], [6.445, 10.574, 3.021], [3.229, 1.631, 8.725], [3.263, 4.694, 2.547], [9.54, 6.571, 8.112], [4.256, 7.222, 9.685], [8.018, 5.286, 5.42], [6.107, 3.025, 0.358], [9.458, 8.501, 4.828], [9.152, 1.382, 4.883]], "O": [[6.939, 4.665, 7.043], [5.168, 8.797, 2.733], [1.41, 9.253, 6.95], [9.388, 2.307, 2.993], [1.833, 3.15, 9.29], [0.557, 4.472, 4.578], [8.082, 9.146, 3.548], [10.058, 2.997, 7.995], [10.342, 10.364, 4.027], [8.886, 5.033, 9.289], [4.283, 3.246, 7.912], [6.245, 4.408, 9.403], [9.223, 10.157, 6.084], [4.865, 0.401, 7.889], [9.935, 8.564, 8.428], [8.8, 3.277, 5.572], [10.304, 2.262, 0.332], [1.421, 1.115, 2.212], [0.428, 1.76, 5.762], [4.338, 5.068, 6.119], [9.67, 10.106, 1.338], [2.813, 0.567, 10.398], [7.805, 2.463, 9.916], [3.05, 8.414, 8.71], [7.246, 10.376, 9.499], [3.236, 3.54, 4.13], [7.552, 4.523, 1.182], [7.31, 4.511, 3.636], [7.261, 9.556, 1.304], [5.354, 2.367, 5.729], [5.217, 10.229, 4.915], [7.122, 7.126, 2.361], [3.547, 5.423, 9.0], [3.232, 6.794, 0.832], [9.629, 0.636, 9.209], [3.598, 7.842, 5.055], [1.85, 4.16, 6.853], [9.709, 5.211, 6.674], [9.078, 6.482, 4.115], [2.311, 10.076, 4.823], [5.068, 9.038, 10.414], [0.687, 7.472, 4.994], [1.013, 6.392, 8.533], [5.908, 6.666, 0.366], [1.997, 3.635, 1.462], [5.253, 6.869, 7.914], [8.793, 7.238, 0.505], [4.737, 5.923, 3.412], [8.572, 7.399, 6.419], [6.997, 1.587, 1.682], [5.065, 1.581, 10.114], [1.048, 8.314, 0.018], [6.384, 6.741, 5.433], [7.578, 1.437, 7.255], [10.108, 4.629, 2.228], [7.624, 7.169, 8.739], [7.238, 0.964, 4.573], [6.769, 9.386, 7.052], [2.977, 1.604, 6.482], [10.477, 8.095, 2.563], [4.324, 0.572, 2.635], [1.399, 0.843, 8.209], [4.959, 4.218, 1.546], [1.847, 6.201, 2.786], [2.396, 9.326, 2.185]], "Ti": [[3.908, 9.614, 3.909], [0.494, 10.058, 2.479], [0.476, 2.82, 1.839], [6.275, 5.577, 2.391], [3.68, 3.191, 5.864], [1.286, 8.356, 8.743], [5.115, 4.833, 7.915], [7.723, 6.043, 10.364], [1.813, 7.665, 1.492], [6.74, 7.621, 7.103], [0.193, 5.888, 3.617], [5.991, 0.834, 6.33], [0.217, 3.618, 6.233]]}}, "run_times": ["melt and quench on the learned potential PET-MAD-S 1.6 (with VASP's single points, to correct its pressure), 6 runs (97 to 102 atoms): 3,248 to 3,753 s each on 4 vCPUs (Intel Xeon).", "r²SCAN+rVV10 relaxation in VASP, 6 runs (97 to 102 atoms): 338 to 1,537 s each on 16 vCPUs (AMD EPYC, Intel Xeon).", "r²SCAN response to a field in VASP, 4 runs (97 to 102 atoms): 1,204 to 1,875 s each on 16 vCPUs (AMD EPYC, Intel Xeon).", "r²SCAN+rVV10 force constants in VASP, 4 runs (97 to 102 atoms): 550 to 913 s each on 16 vCPUs (AMD EPYC).", "r²SCAN+rVV10 elastic constants in VASP, 6 runs (97 to 102 atoms): 938 to 2,250 s each on 16 vCPUs (AMD EPYC, Intel Xeon).", "HSE06 levels in VASP, 4 runs (97 to 102 atoms): 154 to 289 s each on 16 vCPUs (AMD EPYC, Intel Xeon).", "r²SCAN optical spectrum in VASP, 4 runs (97 to 102 atoms): 454 to 847 s each on 16 vCPUs (AMD EPYC, Intel Xeon)."]}